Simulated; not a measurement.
{"formula": "Ag2SiS3", "space_group": "Cmc2_1", "property": "Pockels effect", "method": {"name": "r²SCAN perturbation theory for χ⁽²⁾, the Raman tensors, the Born charges and the vibrations at Γ, in a clamped cell at 0 K and at low optical frequency", "program": "The DFT code, with our own scripts for combining those by Veithen, Gonze and Ghosez's formula", "known_error": "In our tests on ten bulk crystals with gaps over 1.5 eV in r²SCAN, a main entry was typically 16% from the measured one and 0.6 to 1.3 times it, but three or four times off against films of AlN and GaN, and other entries were rougher."}, "notes": ["r is in Voigt's notation, with x, y and z along a, b and c. Symmetry gives the entries that aren't listed, and all change sign in the inverted crystal.", "Each largest value is over all polarisations of the light and directions of the field. The field's sense, which isn't given, is the one that makes r positive, and its parts' signs follow that.", "A field E changes the refractive index n by −n³rE/2.", "The remaining notes are on the crystal's structure and ground state.", "r²SCAN puts Cu's and Ag's filled d levels too high, so such a compound's gap is typically 0.6 to 1.1 eV too narrow, and can close."], "caution": "The crystal's structure or ground state is in some doubt; see the notes after the results.", "values": {"largest_r_pm_per_V": 3.49, "largest_n3r_pm_per_V": 53.1, "largest_n3r_over_the_permittivity_along_the_field_pm_per_V": 5.61, "of_the_largest_r": {"light_polarised": "at θ = 48° from z and φ = 0° from x", "field": "at θ = 81° from z and φ = 0° from x", "electrons_part_pm_per_V": 1.15, "ions_part_pm_per_V": 2.34, "clamped_permittivity_along_the_field": 9.48, "vibrations_that_give_most": [{"frequency_cm-1": 94, "part_pm_per_V": 1.55, "kinetic_energy": "45% on S, 42% on Ag and 12% on Si"}, {"frequency_cm-1": 60, "part_pm_per_V": 0.28, "kinetic_energy": "89% on Ag"}]}, "r_pm_per_V": {"r51": 3.46, "r13": 2.31, "r42": 1.86, "r23": 1.67, "r33": -1.53}, "electrons_parts_pm_per_V": {"r51": 1.08, "r13": 1.14, "r42": 1.06, "r23": 1.08, "r33": -0.18}, "ions_parts_pm_per_V": {"r51": 2.38, "r13": 1.17, "r42": 0.8, "r23": 0.59, "r33": -1.35}, "refractive_indices_for_light_polarised": {"along a": 2.445, "along b": 2.494, "along c": 2.517}}, "structure": {"cell": {"a": 11.546, "b": 7.055, "c": 6.28}, "sites": [["Ag", "8b", 0.1482, 0.1353, 0], ["Si", "4a", 0, 0.3463, 0.472], ["S", "4a", 0, 0.3707, 0.8288], ["S", "8b", 0.1537, 0.2077, 0.3953]], "relaxed_in": "r²SCAN", "starting_structure": "a calculated one from the Open Quantum Materials Database"}, "ground_state": {"method": "r²SCAN", "program": "dft", "energy_above_hull_meV_per_atom": 12, "magnetic_order": "none"}, "notes_on_the_results": {"notes": ["The electrons' response keeps r²SCAN's own gap, which is about 1.7 eV on its k-mesh, though a mesh can miss the band edges. The cell is clamped, as above its acoustic resonances, so the part that a piezoelectric strain adds is left out.", "The product n³r is largest for about the same light and field as r.", "The ratio of n³r to the clamped permittivity along the field is largest for about the same light and field as r.", "The remaining notes are on the crystal's structure and ground state.", "Another structure of this formula, one from the Materials Project in space group P2_1/c, lies 9 meV per atom below the crystal."]}, "run_times": {"this_property": ["r²SCAN DFPT Raman tensors and χ⁽²⁾ with their ground state (12 atoms, 4×4×4 k-mesh, 150-point k-mesh for the density and further k-points of its own for the field's response): 4.2 min on 16 vCPUs (AMD EPYC).", "r²SCAN DFPT Γ-point phonons, permittivity and Born charges with their ground state (12 atoms, 72 k-points, further k-points of its own for the field's response): 58 s on 16 vCPUs (AMD EPYC).", "Together these used 83 vCPU-minutes."]}}